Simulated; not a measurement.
{"formula": "ScFe5Al7", "space_group": "Imm2", "property": "plasma frequency and Fermi velocity", "method": {"name": "r²SCAN", "program": "The DFT code and BoltzTraP2 26.3.1", "known_error": "In our tests on 28 metals, its plasma frequencies missed the measured ones by 13% in the median and were mostly too high, most of all in the magnets Fe and FeSn, at 1.7 and 2.6 times the measured."}, "notes": ["BoltzTraP2 interpolated the bands from 1245 irreducible k-points. The sums over the Fermi surface are at 300 K, without spin–orbit coupling. The plasma frequency is Drude's, unscreened. All electrons are taken to have one mean free path λ, which isn't calculated. Correlations that make electrons heavier are left out.", "These are the figures of the magnetic order that is given, and can change much with that order.", "The remaining notes are on the crystal's structure and ground state.", "r²SCAN can give a metal moments that are too large, or that the real one lacks, and can choose the wrong order."], "structure": {"cell": {"a": 4.955, "b": 8.586, "c": 8.594}, "sites": [["Sc", "2a", 0, 0, 0], ["Fe", "2b", 0, 0.5, 0.2696], ["Fe", "8e", 0.2494, 0.2504, 0.7548], ["Al", "2a", 0, 0, 0.3421], ["Al", "2a", 0, 0, 0.6692], ["Al", "2b", 0, 0.5, 0.7294], ["Al", "4d", 0, 0.2954, 0.4994], ["Al", "4d", 0, 0.3395, 0.01]], "relaxed_in": "r²SCAN", "starting_structure": "a calculated one from the Alexandria database"}, "values": {"plasma_frequency_eV": 3.04, "rms_fermi_velocity_1e5_m_per_s": 3.87, "resistivity_times_mean_free_path_1e-16_ohm_m2": 22.6, "lowest_plasma_frequency_eV": 2.17, "highest_plasma_frequency_eV": 3.87, "resistivity_times_mean_free_path_along_best_axis_1e-16_ohm_m2": 15.3, "resistivity_times_mean_free_path_along_worst_axis_1e-16_ohm_m2": 41.3, "spin_polarisation_of_current_percent": 16}, "ground_state": {"method": "r²SCAN", "program": "dft", "energy_above_hull_meV_per_atom": 0, "magnetic_order": "ferromagnetic"}, "notes_on_the_results": {"notes": ["The plasma frequency is 3.87 eV along c, 2.83 along b and 2.17 along a, with a root mean square of 3.04.", "The resistivity times λ is 15.3 × 10⁻¹⁶ Ω m² along c, 23.2 along b and 41.3 along a, with a harmonic mean of 22.6.", "The mean plasma frequency is 2.31 eV for the majority spin and 1.97 eV for the minority spin, which add in squares. In these sums the two spins have 0.14 and 0.19 states per eV and atom, with root-mean-square velocities of 4.49 and 3.32 × 10⁵ m/s. With one relaxation time, the current's spin polarisation is 16%, in favour of the majority spin."]}, "run_times": {"this_property": ["r²SCAN single point with band energies, 9 runs (13 atoms, 576 k-points, spin-polarised): from 34 s (bands at 72 k-points) to 71 s (bands at 415 k-points) on 16 vCPUs (AMD EPYC), summing to 8.4 min.", "BoltzTraP2, band interpolation and Boltzmann transport, 4 runs (13 atoms, 12 bands): from 4 s (72 irreducible k-points) to 12 s (1,245 irreducible k-points) on 4 vCPUs (AMD EPYC), summing to 29 s.", "Together these used 2.3 vCPU-hours."]}}